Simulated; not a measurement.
{"formula": "KPbLaBr6", "space_group": "P-31c", "property": "effective masses", "method": {"name": "r²SCAN+rVV10 without spin–orbit coupling or phonons, as the bare bands' conductivity masses, averaged over each edge's carriers at 300 K", "program": "The DFT code and BoltzTraP2 26.3.1"}, "notes": ["A carrier's mass is the harmonic mean over directions.", "The distance to the next band is the least at one k-point, among the states within 0.1 eV of the edge.", "A density-of-states mass gives the effective density of states at 300 K, and can lie under the conductivity mass where a band isn't parabolic.", "Spin–orbit coupling on its heavy atoms can change the masses markedly.", "Values are capped at 50 mₑ. A heavier mass is only rough, and the interpolation's noise can make it far too light.", "Coordinates of k are in the reciprocal axes of the conventional cell.", "The remaining notes are on the crystal's structure and ground state.", "Without spin–orbit coupling, the gap in r²SCAN+rVV10 of a halide of Tl or Pb is typically about 10% too narrow.", "With spin–orbit coupling a gap in r²SCAN+rVV10 is usually too narrow, so it needn't be nearer the real one than the gap without."], "caution": "Some of these results are doubtful; see the notes after them.", "values": {"electron_mass_mₑ": "over 50", "electron_masses_by_direction_mₑ": {"in the ab plane": "over 50", "along c": "over 50"}, "electron_density_of_states_mass_mₑ": 35, "effective_density_of_conduction_states_at_300_K_per_cm3": 5.2e+21, "conduction_bottom_at": "M", "distance_to_the_next_conduction_band_eV": 0.0, "hole_mass_mₑ": 9.1, "hole_masses_by_direction_mₑ": {"in the ab plane": 9.1, "along c": 9.1}, "hole_density_of_states_mass_mₑ": 13, "effective_density_of_valence_states_at_300_K_per_cm3": 1.1e+21, "valence_top_at": "near k = (0.36, −0.18, 0.11)", "distance_to_the_next_valence_band_eV": 0.0}, "structure": {"cell": {"a": 7.709, "c": 13.416}, "sites": [["K", "2b", 0, 0, 0], ["Pb", "2c", "1/3", "2/3", 0.25], ["La", "2d", "2/3", "1/3", 0.25], ["Br", "12i", 0.0075, 0.364, 0.6257]], "relaxed_in": "r²SCAN+rVV10", "starting_structure": "a calculated one from the Alexandria database"}, "ground_state": {"method": "r²SCAN+rVV10", "program": "dft", "energy_above_hull_meV_per_atom": 67, "magnetic_order": "none"}, "notes_on_the_results": {"notes": ["Electrons, whose edge lies at M: 130 mₑ in the ab plane and 990 along c, with a harmonic mean of 190. Their density-of-states mass, with all bands and valleys, is 35.1 mₑ. At the edge's own wavevector, the next band lies 0.01 eV higher. Among the states within 0.1 eV of the edge, that vertical distance falls to zero.", "HSE06 puts the conduction bottom at Γ, so the electrons' masses may differ from these."], "on_the_method": {"known_error": "We have no test on bands as narrow as its electrons' and holes', whose masses depend strongly on the functional, and whose real carriers often hop as small polarons."}}, "run_times": {"this_property": ["r²SCAN+rVV10 single point with band energies, 5 runs (18 atoms, 18 k-points): from 14 s (bands at 12 k-points) to 54 s (bands at 320 k-points) on 16 vCPUs, summing to 2.4 min.", "r²SCAN+rVV10 single point with band energies (18 atoms, 18 k-points, bands at 2 k-points): 19 s on 4 vCPUs (Intel Xeon).", "BoltzTraP2, band interpolation and Boltzmann transport (18 atoms, 19 bands, 145 irreducible k-points): 6 s on 4 vCPUs (AMD EPYC).", "Together these used 40 vCPU-minutes."]}}